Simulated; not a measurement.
{"formula": "Li6MgCl8", "space_group": "Fm-3m", "property": "relaxed structure and formation energy", "method": {"name": "r²SCAN", "program": "dft", "known_error": "On oxides and halides in our tests, it missed measured formation enthalpies by 0.07 eV per atom and volumes by 1% on average. Its competing phases and elements may have used any of our builds. Put on one zero, their energies agreed within 0.13 meV per atom in nine of ten, but about one magnetic run in fifty ended in another state."}, "notes": ["A learned potential took the relaxation's first steps, and DFT finished it. No distortion of lower symmetry was looked for, except any that an order of spins or orbitals brings, so the crystal may be unstable against one.", "The hull is built from a list of measured and predicted phases of these elements, in the same method. Most of those were relaxed by a learned potential and then loosely by DFT, which in a few left the potential's cell as it was.", "A label such as Cl1 counts that element's sites, in the structure's order.", "The formation energy is relative to bcc Li, hcp Mg and Cl₂ molecules.", "Our list of phases has no other structure of this formula, so none was compared.", "The gap of a halide in r²SCAN is typically 25 to 35% too narrow, by our tests."], "structure": {"cell": {"a": 10.269}, "sites": [["Li", "24d", 0, 0.25, 0.25], ["Mg", "4a", 0, 0, 0], ["Cl", "8c", 0.25, 0.25, 0.25], ["Cl", "24e", 0.2422, 0, 0]], "relaxed_in": "r²SCAN", "before_relaxation": {"source": "a calculated one, made by putting other elements into a structure from the Materials Project or the Crystallography Open Database and relaxing it with the learned potential PET-OMat", "space_group": "Fm-3m", "cell": {"a": 10.337}, "sites": [["Li", "24d", 0, 0.25, 0.25], ["Mg", "4a", 0, 0, 0], ["Cl", "8c", 0.25, 0.25, 0.25], ["Cl", "24e", 0.2422, 0, 0]]}}, "values": {"formation_energy_eV_per_atom": -2.091, "energy_above_hull_meV_per_atom": 0, "cohesive_energy_eV_per_atom": 3.53, "band_gap_eV": 6.96, "gap_is_direct": true, "least_direct_gap_eV": 6.96, "density_g_per_cm3": 2.14, "volume_Å3_per_atom": 18.05, "magnetic_order": "none", "dimensions_of_bonding": 3, "is_polar": false, "nearest_neighbours_Å": {"Mg–Cl": 2.49, "Li–Cl": 2.57}, "neighbours": {"Li": "6 Cl at 2.57 Å [LiCl₆ octahedron, angles 86 to 94°]", "Mg": "6 Cl at 2.49 Å [MgCl₆ octahedron]", "Cl1": "6 Li at 2.57 Å", "Cl2": "1 Mg at 2.49 Å and 4 Li at 2.57 Å"}, "shortest_distances_of_other_pairs_Å": {"Li–Li": 3.63, "Li–Mg": 3.63}, "lowest_mixture_of_other_formulas": [{"formula": "LiCl", "space_group": "Fm-3m", "share_of_atoms": 0.533, "formation_energy_eV_per_atom": -2.071, "structure_is_from": "the Materials Project"}, {"formula": "Li2MgCl4", "space_group": "Imma", "share_of_atoms": 0.467, "formation_energy_eV_per_atom": -2.116, "structure_is_from": "the Materials Project"}], "energy_above_that_mixture_meV_per_atom": 0}, "notes_on_the_results": {"notes": ["Through its 6 Cl, Li shares edges with 8 Li and 2 Mg, and corners with 6 Li (Li–Cl–Li 176 to 180°). Through its 6 Cl, Mg shares edges with 12 Li.", "The relaxed crystal is itself among the listed phases, one built by analogy.", "No moments survive from a start with parallel spins.", "The band gap is direct, at Γ."]}, "run_times": {"relaxation_and_ground_state": ["The learned potential PET-MAD, first guess at the structure, which DFT may not use (15 atoms): 13 s on 4 vCPUs (AMD EPYC).", "r²SCAN single point, 2 runs (15 atoms): 6 s (5×5×5 k-mesh) and 9 s (4×4×4 k-mesh, spin-polarised) on 4 vCPUs (Intel Xeon).", "r²SCAN relaxation (15 atoms, 4×4×4 k-mesh, 4 steps): 12 s on 4 vCPUs (Intel Xeon).", "r²SCAN single point with band energies, 2 runs (15 atoms, 4×4×4 k-mesh): 6 s (bands at 9 k-points) and 9 s (bands at 20 k-points) on 4 vCPUs (Intel Xeon).", "Together these used 3.7 vCPU-minutes."]}}